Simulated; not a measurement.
{"formula": "RbCuThTe3", "space_group": "Cmcm", "property": "electric field gradients and quadrupole couplings", "method": {"name": "r²SCAN+rVV10", "program": "dft", "known_error": "In our tests on 74 crystals, 83 quadrupole couplings of various elements lay typically 10% from the measured ones, and within 25% four times in five, though small ones can be far off."}, "notes": ["The gradients are for atoms at rest. Vzz is the tensor's principal value of largest size. A coupling is the size of eQVzz/h, for the isotope's tabulated quadrupole moment Q (Stone, IAEA, INDC(NDS)-0833, 2021). A site's number counts its element's sites in the structure's order.", "Spin–orbit coupling is left out, which can move the gradients at and beside Th and Te. In our tests it moved some heavy elements' by next to nothing, and Bi's in Bi₂Se₃ by over half.", "We haven't compared a gradient at Th with measurement, so the known error doesn't cover it.", "The remaining notes are on the crystal's structure and ground state.", "r²SCAN+rVV10 puts Cu's and Ag's filled d levels too high, so such a compound's gap is typically 0.6 to 1.1 eV too narrow, and can close.", "With spin–orbit coupling a gap in r²SCAN+rVV10 is usually too narrow, so it needn't be nearer the real one than the gap without."], "structure": {"cell": {"a": 4.427, "b": 15.89, "c": 11.613}, "sites": [["Rb", "4c", 0, 0.2551, 0.25], ["Cu", "4c", 0, 0.5317, 0.25], ["Th", "4a", 0, 0, 0], ["Te", "4c", 0, 0.9342, 0.25], ["Te", "8f", 0, 0.3701, 0.5668]], "relaxed_in": "r²SCAN+rVV10", "starting_structure": "a calculated one from the Alexandria database"}, "values": {"sites": {"Rb": {"Vzz_1e21_V_per_m2": -0.84, "asymmetry": 0.43, "isotope": "87Rb", "quadrupole_coupling_size_MHz": 2.7, "highest_NQR_line_MHz": 1.39}, "Cu": {"Vzz_1e21_V_per_m2": -0.27, "asymmetry": 0.44, "Vzz_axis": "along a", "isotope": "63Cu", "quadrupole_coupling_size_MHz": 1.46, "highest_NQR_line_MHz": 0.754}, "Th": {"Vzz_1e21_V_per_m2": -3.19, "asymmetry": 0.73, "isotope": "229Th", "quadrupole_coupling_size_MHz": 240, "highest_NQR_line_MHz": 66.3}, "Te1": {"Vzz_1e21_V_per_m2": 14.2, "asymmetry": 0.68}, "Te2": {"Vzz_1e21_V_per_m2": 16.5, "asymmetry": 0.05}}}, "ground_state": {"method": "r²SCAN+rVV10", "program": "dft", "energy_above_hull_meV_per_atom": 0, "magnetic_order": "none"}, "notes_on_the_results": {"notes": ["By Löwdin's projections, Cu's d orbitals hold 9.82 electrons, and dxy + dx²−y² − (dxz + dyz)/2 − dz² is −0.02, with z along the axis of Vzz. These counts move charge from anions to cations, so they compare only between sites with like neighbours, and to about 0.03 electron. A positive imbalance makes Vzz more positive, but uneven p orbitals, which aren't counted, often outweigh it."]}, "run_times": {"this_property": ["r²SCAN+rVV10 single point with electric field gradients (12 atoms, 120 k-points): 30 s on 4 vCPUs (Intel Xeon).", "r²SCAN+rVV10 single point (12 atoms, 120 k-points): 56 s on 4 vCPUs (Intel Xeon).", "Together these used 5.7 vCPU-minutes."]}}